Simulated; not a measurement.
{"formula": "HfAu4Ga", "space_group": "Cmmm", "property": "orbital make-up of the electronic states", "method": {"name": "r²SCAN, with Löwdin's projections of the states", "program": "our DFT code", "known_error": "In our tests on 61 crystals, our DFT code and VASP agreed within 0.05 eV on a centre and 1 point on a share nine times in ten, but another choice of orbitals often changes a share by 10 to 60% of itself, and typically moves a centre by 0.1 eV, or by 0.3 for an early metal's d and 0.7 for a metal's p."}, "notes": ["Our DFT code projects the states on free atoms' orbitals, made orthogonal by Löwdin's method, and our own script averages over energy, so counts and shares are approximate.", "A shell's centre is the mean energy of the middle 80% of its filled states, over all its element's atoms, and its marks are the means around their 10% and 90% points. Its count includes its share of the bonds, so a formally empty shell has one too.", "Energies are from the Fermi level, and states are counted down to −12 eV, or −17 for Hf 5d, Ga 4s and Ga 4p. A shell may have gaps between its marks, so its centre is a mean and needn't be a level. Weight in a distant band can pull a mark far out, and the centre too.", "Densities of states are of both spins, and are converged to about 5%, except beside narrow peaks and in dips. Those at the Fermi level are averaged over about 0.1 eV, so beside a steep edge they take in its tail.", "The rest of the states lies in shells that aren't named, such as most elements' outer s, or in no orbital, as between the atoms. Most metals' empty p shells aren't projected on, so their neighbours' counts and shares take in part of that weight.", "These states are calculated without spin–orbit coupling, which would split Au 5d and Hf 5d."], "values": {"filled_shells": {"Hf 5d": {"electrons_per_atom": 3.1, "centre_eV": -3.61, "lower_mark_eV": -7.3, "upper_mark_eV": -0.8}, "Au 5d": {"electrons_per_atom": 9.6, "centre_eV": -5.43, "lower_mark_eV": -7.0, "upper_mark_eV": -3.7}, "Ga 4s": {"electrons_per_atom": 1.4, "centre_eV": -7.11, "lower_mark_eV": -9.9, "upper_mark_eV": -1.5}, "Ga 4p": {"electrons_per_atom": 2.5, "centre_eV": -4.57, "lower_mark_eV": -7.9, "upper_mark_eV": -1.2}}, "states_at_the_fermi_level_per_eV_per_atom": 0.22, "mean_states_per_eV_per_atom_in_ranges_from_the_fermi_level": {"−1.5 to 0 eV": 0.28, "−0.3 to 0 eV": 0.15, "0 to 0.3 eV": 0.3, "0 to 1.5 eV": 0.41}, "shares_at_the_fermi_level_percent": {"Hf 5d": 24, "Ga 4s": 17, "Au 5d": 15, "Ga 4p": 8, "the rest": 36}, "states_at_the_fermi_level_per_eV_per_atom_of_its_element": {"Hf 5d": 0.32, "Au 5d": 0.051, "Ga 4s": 0.22, "Ga 4p": 0.11}}, "structure": {"cell": {"a": 4.935, "b": 8.7, "c": 4.932}, "sites": [["Hf", "2a", 0, 0, 0], ["Au", "4i", 0, 0.3348, 0], ["Au", "4j", 0, 0.1634, 0.5], ["Ga", "2c", 0.5, 0, 0.5]], "relaxed_in": "r²SCAN", "starting_structure": "a calculated one from the Alexandria database"}, "ground_state": {"method": "r²SCAN", "program": "our DFT code", "energy_above_hull_meV_per_atom": 40, "magnetic_order": "none"}, "notes_on_the_results": {"notes": ["Within 1.5 eV of the Fermi level the density of states, per eV and atom and averaged over about 0.1 eV, is highest (0.87) at the upper end of that range. Within 1.5 eV of the Fermi level it is lowest (0.14) at −0.25 eV.", "The remaining notes are on the crystal's structure and ground state.", "The crystal's relaxation began in space group C2/m with 6 atoms in the primitive cell, and ended within 0.03 Å of the higher symmetry of space group Cmmm."]}, "run_times": {"this_property": ["Our DFT code, r²SCAN single point with density of states (6 atoms, 448 k-points, 2,925-point k-mesh for the density of states): 16 s on 16 vCPUs (AMD EPYC)."]}}